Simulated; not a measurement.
{"formula": "NaCrHfS4", "space_group": "P2/m", "property": "magnetic ordering temperature, exchange couplings and magnons", "method": {"name": "r²SCAN fit to collinear orders' energies, with a classical Monte Carlo", "program": "The DFT code and UppASD 6.0.2", "known_error": "On insulators in our tests, it came within a quarter of the measured ordering temperature for 8 of 17, and was mostly too high."}, "notes": ["The couplings are from the energies of collinear orders, with the relaxed crystal held. 16 runs were made, in cells of up to 28 atoms. The k-meshes have 16 to 40 points.", "The magnons are from linear spin-wave theory without anisotropy.", "The Curie–Weiss temperature is much rougher than an ordering temperature, and can have the wrong sign where couplings compete.", "A coupling's neighbours are the number of such pairs that an atom of its first site has, on average.", "With the same couplings, quantum spins S would have mean-field and Curie–Weiss temperatures (S + 1)/S times as large as these classical ones.", "For Cr, Mn, Fe and Ni, r²SCAN's couplings are about 1.2 to 2.2 times too strong (judging by Alaei et al., arXiv:2504.15764). Classical spins order too low, which partly hides that in the temperature.", "The values leave out spin–orbit coupling.", "The remaining notes are on the crystal's structure and ground state.", "r²SCAN can choose the wrong magnetic order, or give one to a crystal that really has none."], "caution": "Some of these results are doubtful; see the notes after them.", "values": {"neel_temperature_K": 50, "mean_field_temperature_K": 105, "curie_weiss_temperature_K": 35, "model_keeps_the_order": true, "magnon_bandwidth_meV": 34, "fastest_magnon_speed_km_per_s": 5.6, "slowest_magnon_speed_km_per_s": 0.93, "mean_spins_with_what_they_induce_μB": {"Cr": 3.0}, "chief_couplings": [{"pair": "Cr–Cr", "distance_Å": 3.61, "neighbours": 2, "spins": "parallel", "J_meV": 10.6}, {"pair": "Cr–Cr", "distance_Å": 6.14, "neighbours": 2, "spins": "opposed", "J_meV": 0.09}, {"pair": "Cr–Cr", "distance_Å": 6.85, "neighbours": 2, "spins": "opposed", "J_meV": -0.1}, {"pair": "Cr–Cr", "distance_Å": 7.12, "neighbours": 4, "spins": "opposed", "J_meV": -2.3}, {"pair": "Cr–Cr", "distance_Å": 7.22, "neighbours": 2, "spins": "parallel", "J_meV": -1.6}]}, "structure": {"cell": {"a": 6.137, "b": 3.608, "c": 6.851, "beta": 91.13}, "sites": [["Na", "1a", 0, 0, 0], ["Cr", "1c", 0, 0, 0.5], ["Hf", "1h", 0.5, 0.5, 0.5], ["S", "2m", 0.3298, 0, 0.707], ["S", "2n", 0.1486, 0.5, 0.2997]], "relaxed_in": "r²SCAN", "starting_structure": "a calculated one, made by putting other elements into a structure from the Materials Project or the Crystallography Open Database and relaxing it with the learned potential PET-OMat"}, "ground_state": {"method": "r²SCAN", "program": "dft", "energy_above_hull_meV_per_atom": 0, "magnetic_order": "antiferromagnetic"}, "notes_on_the_results": {"notes": ["They are fitted to E = −Σ J e·e over pairs of unit vectors, so a positive J favours parallel spins. There are 5 couplings, out to 7.2 Å, which take in those of longer bonds. The fit misses the energies by 0.06 meV per spin, where those energies span 31 meV per spin.", "All of one atom's couplings add up to: Cr +27.2 meV. In such a sum each counts as positive where it favours this order. In the model, parallel spins lie 9.1 meV per spin above this order, with the structure held.", "In the model this order is stable against every small turn, so no spiral, canting or other order lies lower.", "In one direction its order has next to no stiffness, since its layers or chains are hardly coupled or since couplings cancel, and a lone layer or chain of such spins never quite orders. So the Monte Carlo's figure is only an estimate: the temperature at which the order spreads across the finite sample that was simulated, or across one of its layers. Whether and where the real crystal orders would depend on its anisotropy and on quantum fluctuations, which are left out.", "The remaining notes are on the crystal's structure and ground state.", "Without a U, the gap in r²SCAN of a compound with moments on an open d shell can be several times too narrow."]}, "run_times": {"this_property": ["r²SCAN single point, 12 runs (14 atoms, spin-polarised): from 11 s to 21 s (both of those: 36 k-points) on 4 vCPUs (Intel Xeon), summing to 3.2 min.", "r²SCAN single point, 4 runs (28 atoms, 16 k-points, spin-polarised): 7 to 23 s each on 16 vCPUs (Intel Xeon), summing to 50 s.", "UppASD, classical Heisenberg Monte Carlo temperature scan with the model's ground state and spin waves (2 spins and 12 couplings per cell, supercells of some thousands of spins): 17 s on 16 vCPUs (AMD EPYC).", "Together these used 31 vCPU-minutes."]}}